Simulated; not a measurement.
{"property": "core-level binding energies and their shifts (XPS)", "surface": "bare NiAl(110)", "species": "CF3 (trifluoromethyl radical), after a reaction on the surface. It is split into CF2 (bonded to the surface's Ni) and F (bonded to the surface's Al). Within the adsorbate 1 C–F bond opened.", "structure_from": "r²SCAN+rVV10 in our DFT code relaxed it, after a search with a learned potential. That search was for the whole adsorbate and met this product on the way, so other products may lie lower, and the barrier to it wasn't calculated. In that functional it lies at -2.53 eV from the clean slab and the free adsorbate.", "series": ["Core levels of the products of the adsorption of CFx on bare NiAl(110), changing the number of F", "Core levels of the products of the adsorption of CF3 on bare silicides and aluminides, changing the compound"], "slab": "The slab was cut from the bulk crystal, with 4 atomic layers. The lowest 2 are held at the bulk's places. Here its cell has 32 Ni, 32 Al, C and 3 F in all, on 0.92 nm², which makes 1.08 of the added species per nm².", "definition": "A binding energy is the energy that takes one electron out of that atom's core shell, with the other electrons relaxed and the nuclei held, as in the main line of an X-ray photoelectron spectrum (XPS). It counts from the Fermi level. For a shift from a gas, the clean face's work function is added. A shift is this line less the other, so that a positive one is a higher binding energy. Its initial-state part is the change in the depth of the shell's Kohn–Sham level without a hole, and its final-state part is the rest, which is negative where the hole is better screened. Satellites, multiplets and vibrations are left out.", "method": "Plane-wave PAW DFT in VASP 6.6.1, in r²SCAN, RPBE and PBEsol, all on that one structure, with a cutoff of 450 eV, real-space projectors, Gaussian smearing of 0.15 eV, a Γ-centred 3×3 mesh, and the Coulomb kernel cut off across the vacuum. The PAW files are Ni, Al_GW, C and F. Each energy is the difference of two self-consistent total energies, with and without the hole (ΔSCF). The hole is spherical and has no spin, and the rest of the core is frozen. The runs have no spin. The electron goes to the Fermi level. Our own classical correction, for a charge and its mirror image with the calculated dipole, takes out the repulsion of the hole's periodic images. Charges are Bader's, from critic2, and count the hole's own. They're only a rough guide to a shift, since a hole makes its atom's basin swell, and the border between two atoms of one element moves easily. So a species' gain of Bader electrons overstates what the hole draws from the slab, most of all where its atom is bonded to the surface. A bond here is a distance within about 0.4 Å of the sum of two covalent radii.", "scale": "The calculation gives only differences, so each functional is made to match one measured line of each element, which no shift depends on: F 1s at 694.31 eV in HF gas (as given by Beach, 1985); C 1s at 290.84 eV in CH4 gas (as given by Wang and Chong, 2025); Ni 2p3/2 at 852.8 eV from the Fermi level in NiAl (as given by Hsu et al., 1988); Al 2p3/2 at 72.7 eV from the Fermi level in aluminium (as given by Preobrajenski et al., 2021).", "known_errors": "Our lab check was on faces of metals, clean and with atoms or small molecules. r²SCAN missed 19 measured shifts of the substrate's own top atoms by 0.07 eV on average, or 20% of their mean size (RPBE by 0.06 eV and PBEsol by 0.06 eV), and by 0.1 at most, and had the right sign in 15 of the 15 of 0.2 eV or more. It missed 34 binding energies by 0.20 eV on average, or 0.05% (RPBE by 0.26 eV and PBEsol by 0.27 eV), and by 0.7 at most. In a change of those from one species or surface to another it missed by 0.29 eV, or 23% of the changes' mean size. That met our own marks. It had no case like this one, with such a species on this sort of substrate, so these values' errors may be larger. The scale of Al is set in a metallic crystal, and carries over to other materials less well. On such scales r²SCAN's binding energies of gases were off from measurements by -0.1 to +0.1 eV for Sn, -1.2 to -0.3 eV for Ti, -1.1 to -0.3 eV for Cr, +0.3 to +0.4 eV for Fe and +0.2 to +0.9 eV for Co (at most 0.3%), and no other element was tested. A distance between such a line and another element's has that error too, and shifts between like compounds should be surer. On the molecules by which we chose the PAW files, r²SCAN's shifts differed on average from those of all-electron PySCF, whose whole core relaxes, by 0.03 eV for F (3%; 8 molecules; 0.01 eV in the final-state part alone), 0.05 eV for C (1%; 10 molecules; 0.03 eV in the final-state part alone), 0.08 eV for Ni (8%; 3 molecules; 0.23 eV in the final-state part alone) and 0.15 eV for Al (6%; 6 molecules; 0.09 eV in the final-state part alone). In tests on Al, Cu or Ru, a line moved by 0.02 eV on average and 0.07 at most with the holes twice as far apart, at the same coverage (6 holes, in PBEsol); by 0.01 eV on average and 0.02 at most with a finer k-mesh (6 holes, in PBEsol); by 0.04 eV on average and 0.14 at most with a cutoff of 600 eV and exact projectors (6 holes, in r²SCAN). At the top of a tall species the holes' distance moved one by 0.11 eV. No thicker slab of a metal was tested. No shift of a surface species from a free molecule was checked against measurements, and such a one also has the error of the face's vacuum level. The lines are for this coverage, and include the field of the species in the other cells. In three PBEsol tests outside metals, a quarter of the coverage moved a line by 0.14 to 0.37 eV, or 14 to 27% of the species' change to the vacuum level. A line also depends on its structure: bonds 0.02 Å shorter moved one molecule's Hf 4f by 0.22 eV.", "substrate": {"about": "Its own lines are of a hole in a supercell of 128 atoms of the bulk crystal, at the slab's calculated lattice. The scales' crystals have lattices of their own, so even a pure metal's line can differ a little from the one that sets its scale.", "binding_energy_eV": {"Ni 2p3/2": {"r²SCAN": 852.87, "RPBE": 852.87, "PBEsol": 852.87}, "Al 2p3/2": {"r²SCAN": 72.42, "RPBE": 72.48, "PBEsol": 72.46}}, "clean_face's_work_function_eV": {"r²SCAN": 4.83, "RPBE": 4.62, "PBEsol": 4.81}, "work_function_with_the_species_in_r²SCAN_eV": 5.11}, "lines": [{"line": "F 1s", "atom": "F1", "which_is": "F, bonded to Al of the surface", "atoms_like_it_with_itself": 1, "bond_lengths_ang": {"surface Al": [1.69]}, "height_over_the_clean_face's_outermost_heavy_atom_ang": 1.9, "binding_energy_eV": {"r²SCAN": 683.43, "RPBE": 683.42, "PBEsol": 683.52}, "shifts": [{"from": "free HF's F bonded to H", "eV": {"r²SCAN": -6.05, "RPBE": -6.27, "PBEsol": -5.98}, "initial-state_part_in_r²SCAN_eV": -1.41, "final-state_part_in_r²SCAN_eV": -4.64}], "in_r²SCAN": {"bader_charge_without_and_with_the_hole_e": [-0.87, -0.07], "species'_gain_of_bader_electrons_with_the_hole": 0.36, "correction_for_the_hole's_images_already_included_eV": -0.03}}, {"line": "C 1s", "atom": "C2", "which_is": "C in CF2, bonded to 2 F, and to Ni of the surface", "atoms_like_it_with_itself": 1, "bond_lengths_ang": {"F": [1.31, 1.31], "surface Ni": [1.8]}, "height_over_the_clean_face's_outermost_heavy_atom_ang": 1.8, "binding_energy_eV": {"r²SCAN": 287.25, "RPBE": 287.14, "PBEsol": 287.36}, "shifts": [{"from": "free CH4's C bonded to 4 H", "eV": {"r²SCAN": 1.24, "RPBE": 0.91, "PBEsol": 1.33}, "initial-state_part_in_r²SCAN_eV": 6.86, "final-state_part_in_r²SCAN_eV": -5.62}], "in_r²SCAN": {"bader_charge_without_and_with_the_hole_e": [1.19, 0.41], "species'_gain_of_bader_electrons_with_the_hole": 1.21, "correction_for_the_hole's_images_already_included_eV": 0.0}}, {"line": "F 1s", "atom": "F3", "which_is": "F in CF2, bonded to C", "atoms_like_it_with_itself": 2, "bond_lengths_ang": {"C": [1.31]}, "height_over_the_clean_face's_outermost_heavy_atom_ang": 2.6, "binding_energy_eV": {"r²SCAN": 686.89, "RPBE": 686.84, "PBEsol": 686.92}, "shifts": [{"from": "free HF's F bonded to H", "eV": {"r²SCAN": -2.6, "RPBE": -2.86, "PBEsol": -2.58}, "initial-state_part_in_r²SCAN_eV": 2.3, "final-state_part_in_r²SCAN_eV": -4.9}], "in_r²SCAN": {"bader_charge_without_and_with_the_hole_e": [-0.68, 0.01], "species'_gain_of_bader_electrons_with_the_hole": 0.79, "correction_for_the_hole's_images_already_included_eV": -0.03}}, {"line": "Ni 2p3/2", "atom": "Ni4", "which_is": "surface Ni bonded to 6 Al and 4 Ni, and to C of the species", "atoms_like_it_with_itself": 1, "bond_lengths_ang": {"Al": [2.47, 2.51, 2.52, 2.53, 2.55, 2.56], "Ni": [2.85, 2.87, 2.9, 2.98], "species C": [1.8]}, "height_over_the_clean_face's_outermost_heavy_atom_ang": 0.0, "binding_energy_eV": {"r²SCAN": 853.6, "RPBE": 853.54, "PBEsol": 853.52}, "shifts": [{"from": "the substrate's own line", "eV": {"r²SCAN": 0.73, "RPBE": 0.67, "PBEsol": 0.65}, "initial-state_part_in_r²SCAN_eV": 0.85, "final-state_part_in_r²SCAN_eV": -0.12}], "in_r²SCAN": {"bader_charge_without_and_with_the_hole_e": [-1.26, -0.59], "correction_for_the_hole's_images_already_included_eV": 0.0}}, {"line": "Al 2p3/2", "atom": "Al5", "which_is": "surface Al bonded to 6 Ni and 2 Al, and to F of the species", "atoms_like_it_with_itself": 1, "bond_lengths_ang": {"Ni": [2.52, 2.53, 2.56, 2.58, 2.66, 2.68], "Al": [2.89, 2.95], "species F": [1.69]}, "height_over_the_clean_face's_outermost_heavy_atom_ang": 0.2, "binding_energy_eV": {"r²SCAN": 72.79, "RPBE": 72.84, "PBEsol": 72.8}, "shifts": [{"from": "the substrate's own line", "eV": {"r²SCAN": 0.37, "RPBE": 0.36, "PBEsol": 0.34}, "initial-state_part_in_r²SCAN_eV": 0.22, "final-state_part_in_r²SCAN_eV": 0.15}], "in_r²SCAN": {"bader_charge_without_and_with_the_hole_e": [1.92, 0.74], "correction_for_the_hole's_images_already_included_eV": 0.0}}], "agreement_of_the_functionals": {"shifts_whose_sign_they_agree_on": 5, "shifts_whose_sign_they_disagree_on": 0, "their_mean_span": "0.22 eV, or 10% of the shifts' mean size"}, "clean_face's_top_atoms'_binding_energies_in_r²SCAN_eV": ["Al bonded to 6 Ni and 4 Al, 0.0 Å deep: 72.25", "Ni bonded to 6 Al and 4 Ni, 0.2 Å deep: 852.50", "Al bonded to 8 Ni and 6 Al, 2.1 Å deep: 72.27", "Ni bonded to 8 Al and 6 Ni, 2.1 Å deep: 852.83"], "structure": {"about": "In Å, with z along the outward normal. The atoms with lines are numbered, and the rest of the species and the slab's nearest atoms follow.", "cell_ang": [[11.43, 0.0, 0.0], [-5.715, 8.082, 0.0], [0.0, 0.0, 19.0]], "atoms": ["F1 0.00 0.00 0.00", "C2 -1.55 -2.15 -0.12", "F3 -2.40 -1.55 0.68", "Ni4 -1.58 -2.16 -1.91", "Al5 -0.11 -0.08 -1.69", "F -0.71 -2.76 0.67", "Al -3.02 -4.17 -1.95", "Al -2.98 -2.11 -4.00", "Ni 1.35 1.93 -2.15", "Al -0.08 -4.18 -1.99", "Al -0.13 -2.12 -3.98", "Ni -1.60 1.92 -2.15", "Al -3.04 -0.08 -1.99", "Ni 1.39 -2.14 -2.16", "Ni -1.52 -0.12 -3.94", "Ni 1.29 -0.10 -3.98", "Ni -1.56 -4.11 -4.00", "Al 2.78 -0.10 -1.93", "Ni -4.48 -2.12 -2.14", "Al -0.13 1.92 -4.01"]}, "run_times": ["the ground state of a slab in VASP, in PBEsol and then RPBE and then r²SCAN (68 atoms): 664 s on 16 vCPUs (Intel Xeon).", "a core hole of a slab in VASP, in PBEsol and then RPBE and then r²SCAN, 5 runs (68 atoms): 688 to 970 s each on 16 vCPUs (AMD EPYC, Intel Xeon)."]}